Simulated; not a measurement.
{"formula": "Rh2Al5", "space_group": "P6_3/mmc", "property": "electric field gradients and quadrupole couplings", "method": {"name": "r²SCAN", "program": "dft", "known_error": "In our tests on 74 crystals, 83 quadrupole couplings of various elements lay typically 10% from the measured ones, and within 25% four times in five, though small ones can be far off."}, "notes": ["The gradients are for atoms at rest. Vzz is the tensor's principal value of largest size. A coupling is the size of eQVzz/h, for the isotope's tabulated quadrupole moment Q (Stone, IAEA, INDC(NDS)-0833, 2021). A site's number counts its element's sites in the structure's order."], "caution": "Some of these results are doubtful; see the notes after them.", "values": {"sites": {"Rh1": {"Vzz_1e21_V_per_m2": -3.88, "asymmetry": 0.0}, "Rh2": {"Vzz_1e21_V_per_m2": -3.28, "asymmetry": 0.24}, "Al1": {"Vzz_1e21_V_per_m2": -2.33, "asymmetry": 0.0, "Vzz_axis": "along c", "isotope": "27Al", "quadrupole_coupling_size_MHz": 8.25, "highest_NQR_line_MHz": 2.47}, "Al2": {"Vzz_1e21_V_per_m2": -3.94, "asymmetry": 0.68, "Vzz_axis": "at right angles to c (towards a neighbouring Rh)", "isotope": "27Al", "quadrupole_coupling_size_MHz": 14.0, "highest_NQR_line_MHz": 3.9}, "Al3": {"Vzz_1e21_V_per_m2": -3.08, "asymmetry": 0.38, "Vzz_axis": "towards a neighbouring Rh", "isotope": "27Al", "quadrupole_coupling_size_MHz": 10.9, "highest_NQR_line_MHz": 3.19}}}, "structure": {"cell": {"a": 7.898, "c": 7.837}, "sites": [["Rh", "2c", "1/3", "2/3", 0.25], ["Rh", "6h", 0.8702, 0.7404, 0.25], ["Al", "2a", 0, 0, 0], ["Al", "6h", 0.5282, 0.0564, 0.25], ["Al", "12k", 0.192, 0.384, 0.0596]], "relaxed_in": "r²SCAN", "starting_structure": "a calculated one from the Materials Project"}, "ground_state": {"method": "r²SCAN", "program": "dft", "energy_above_hull_meV_per_atom": 0, "magnetic_order": "none"}, "notes_on_the_results": {"notes": ["By Löwdin's projections, Al1's p orbital along the axis of Vzz holds 0.91 electrons, and the two across it 0.69 each on average; Al2's p orbital along the axis of Vzz holds 0.78 electrons, and the two across it 0.63 each on average; Al3's p orbital along the axis of Vzz holds 0.80 electrons, and the two across it 0.69 each on average. These counts move charge from anions to cations, so they compare only between sites with like neighbours, and to about 0.03 electron. They can explain a change of tens of percent in a gradient, but no smaller one.", "At Rh1 and Rh2, a coarser mesh of k-points may change the gradient by up to a quarter, or by 0.04 × 10²¹ V/m² where it is small."]}, "run_times": {"this_property": ["r²SCAN single point with electric field gradients, 2 runs (28 atoms): 11 s (162 k-points) and 12 s (7×7×7 k-mesh) on 16 vCPUs (AMD EPYC).", "r²SCAN single point (28 atoms, 7×7×7 k-mesh): 17 s on 16 vCPUs (Intel Xeon).", "Together these used 11 vCPU-minutes."]}}